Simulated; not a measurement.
{"material": "amorphous SiO₂/largely crystalline HfO₂ with an oxide layer of Tl, at 10.9×10¹⁴ cations/cm²", "family": "thinner and thicker dipole layers between amorphous silica and largely crystalline hafnia", "design": {"dopant": "Tl", "codopant": null, "share": 50, "cations": 12}, "added_cations_1e14_per_cm2": {"Tl": 10.88}, "method": "Learned potentials made this structure. NEP89 quenched the two films, and PET-MAD relaxed them, and then, with every mass set to 25 u, melted the middle of the stack at 5000 K, held it at 3200 K for 4.5 ps, cooled it to 1400 K in 9 ps and then to 100 K, and relaxed it. r²SCAN at 500 eV (PAW, Γ point, dipole correction) then relaxed it for up to 12 steps, towards 0.12 eV/Å. Atoms tagged 0 stayed where the potentials put them, and those tagged 2 moved as one body. The undoped stacks' and crystalline oxides' values were calculated beforehand in the DFT code, with the same PAW files. A threshold shift is the vacuum step of a blank, which is the same stack with a layer of HfO₂, less this stack's. The blank's layer has as many cations as this one. What HSE06 adds to the blank is taken from a blank with eight. No cell was tested for whether bonds still join the silica to the hafnia.", "check_against_measurements": "At this dose the method failed its check. With La, Al and Y, mean shifts from the blank were 0.37 V off, where predicting no shift gives 0.29, though the three came out in the measured order. From the stack with no layer, which wasn't the check's zero, they were 0.20 V off. The measured values were interpolated or scaled from other doses, and the other elements and quantities are unchecked at this one. No measured shift was compared for Tl.", "limits": "There is no silicon channel, gate metal or fixed charge, and the layer was put at the interface by hand. The potentials have no explicit long-range electrostatics. PET-MAD's energies favour large dipoles more than r²SCAN's do, so it probably exaggerates differences between layers. The slab's free faces can set its gap. The melt's height is fixed by an assumed volume for each oxide, which the added thickness mostly repeats.", "note": "This is one small glass. Its step scatters from glass to glass by 0.6 to 1.2 V, depending on the layer, so only the mean of many is a prediction. A state's shares are as the DFT code divides it among the atoms, and another division would give other shares.", "zero_of_the_shifts": "The blank only adds HfO₂ to HfO₂, which should shift nothing, yet its vacuum step lies 0.41 ± 0.05 V from that of the stack with no layer, for an unknown cause. So the zero of these shifts is unsure by about that much, and those from the blank were mostly more negative than the measured ones.", "threshold_shift_of_all_cells_V": {"mean": -1.462, "standard_error": 0.076, "cells": 119, "mean_from_the_stack_with_no_layer": -1.042}, "r2SCAN": {"vacuum_step_hafnia_less_silica_eV": 0.023, "slab_gap_eV": 2.578, "highest_filled_state_shares": {"O": 0.7, "Si": 0.0, "Hf": 0.04, "Tl": 0.26}, "lowest_empty_state_shares": {"O": 0.24, "Si": 0.0, "Hf": 0.01, "Tl": 0.74}, "threshold_shift_V": -1.799, "largest_force_left_eV_per_angstrom": 0.189, "dopants": {"Tl": {"effective_coordination_number": 2.6, "oxygen_bond_angstrom": 2.494, "share_of_its_oxygens_on_Si": 0.29, "share_of_its_oxygens_on_Hf": 0.71}}, "Si_O_Si_bridges": 46, "oxygens_on_one_Si": 4, "O_O_bonds": 0}, "structure_from_the_learned_potentials": {"cell_angstrom": [10.5, 10.5, 31.0], "elements": "O Si O Si O O O O O O Si O Si O O O O Si O Si O O O Si O O Si O O O O Si Si Si O O Si O Si O O O O O O O Si Si Si O Si O Si Si O Si O O O O Si O Si Si O O O O O O Si O O Hf O O O O O O O Hf O O Hf O O Hf Hf Hf Hf O O O O O Hf O O O O O Hf O Hf Hf Hf O Hf O Hf Hf O O O Hf O Hf Hf O O O O Hf O O O O O O Hf O O Hf O O Hf O O Hf Hf O O O Tl O O Tl Tl Tl Tl O Tl Tl O O O Tl Tl Tl Tl Tl", "tags": "100011000101101101011011100110011111000111001110001001111000010000000100112112122211122211122211212112212121122112112112212212222112221121122211111111111111111111", "positions_angstrom": [[1.189, 2.93, 10.661], [8.499, 0.38, 6.718], [6.005, 5.307, 8.311], [9.253, 5.872, 7.253], [7.082, 2.066, 12.317], [6.966, 3.734, 10.226], [2.183, 1.842, 8.499], [8.112, 10.235, 8.162], [0.698, 2.908, 6.579], [6.281, 8.972, 9.553], [9.8, 2.844, 7.426], [9.892, 5.911, 10.874], [0.97, 1.769, 9.572], [5.594, 0.103, 7.692], [3.022, 3.596, 12.381], [9.887, 0.95, 14.687], [1.512, 9.627, 8.168], [6.578, 8.443, 11.039], [10.091, 1.973, 8.762], [9.236, 7.203, 10.126], [4.38, 4.091, 10.084], [7.318, 10.379, 5.706], [6.642, 0.989, 10.04], [4.106, 4.544, 11.627], [6.829, 9.777, 12.006], [7.854, 5.862, 6.421], [1.434, 7.113, 6.404], [8.973, 0.484, 11.186], [2.961, 8.218, 10.104], [1.994, 0.681, 6.139], [9.397, 4.352, 7.792], [10.278, 10.006, 11.178], [0.683, 0.446, 13.888], [1.464, 3.134, 12.239], [9.681, 6.409, 13.511], [5.282, 7.662, 11.52], [5.011, 2.874, 6.503], [5.503, 6.865, 6.203], [4.252, 7.87, 6.211], [7.826, 7.432, 10.932], [0.265, 9.846, 12.702], [0.932, 0.366, 10.398], [9.069, 6.907, 8.517], [4.816, 9.271, 5.495], [10.064, 8.591, 10.412], [3.415, 6.012, 11.663], [6.974, 3.656, 11.85], [2.5, 8.381, 8.559], [2.096, 2.129, 6.895], [8.59, 2.023, 6.696], [3.644, 7.622, 11.501], [5.71, 4.23, 5.922], [5.738, 3.947, 9.187], [9.671, 5.301, 12.383], [8.274, 4.408, 12.434], [7.405, 0.723, 11.456], [0.386, 4.229, 12.748], [1.685, 7.072, 8.024], [0.053, 6.23, 6.285], [9.991, 10.393, 6.412], [1.025, 9.971, 6.638], [5.566, 4.328, 12.371], [6.66, 10.376, 8.874], [6.28, 5.552, 6.71], [3.852, 8.416, 7.678], [5.303, 1.534, 5.621], [3.381, 3.003, 6.469], [5.571, 2.79, 8.048], [1.128, 8.597, 5.809], [1.358, 1.745, 13.058], [5.718, 0.02, 6.069], [2.946, 6.941, 5.718], [4.943, 3.494, 18.093], [6.352, 1.283, 21.365], [6.434, 9.219, 23.685], [6.955, 2.731, 20.139], [8.154, 7.78, 21.164], [6.432, 3.972, 23.686], [4.447, 9.695, 17.911], [8.185, 3.646, 25.497], [8.184, 8.897, 25.498], [4.682, 5.086, 23.98], [2.892, 8.02, 19.739], [1.202, 0.024, 21.867], [10.041, 1.27, 21.271], [9.933, 9.22, 23.682], [1.191, 1.204, 25.445], [8.183, 10.335, 23.972], [1.199, 4.039, 20.188], [2.908, 1.479, 21.361], [8.186, 4.293, 19.983], [9.936, 1.245, 23.491], [4.685, 1.204, 25.444], [2.931, 3.973, 23.687], [3.096, 8.573, 12.64], [1.19, 2.552, 21.634], [4.685, 10.334, 23.973], [4.623, 0.06, 21.819], [1.182, 3.644, 25.505], [1.146, 7.866, 21.709], [10.004, 5.397, 20.06], [6.434, 6.496, 23.495], [2.933, 7.75, 25.076], [8.153, 5.264, 21.811], [2.933, 2.497, 25.072], [4.631, 4.016, 20.025], [9.934, 2.499, 25.073], [6.321, 5.27, 19.842], [1.241, 9.209, 20.215], [1.179, 8.897, 25.499], [1.183, 5.084, 23.979], [9.884, 6.831, 21.425], [6.18, 0.122, 19.773], [2.936, 1.25, 23.484], [8.21, 0.497, 21.809], [2.975, 6.674, 21.375], [4.679, 3.644, 25.5], [6.325, 6.748, 21.263], [4.588, 9.316, 20.04], [9.937, 3.969, 23.686], [8.176, 1.207, 25.442], [1.282, 5.299, 21.833], [1.19, 6.456, 25.448], [1.182, 10.336, 23.971], [5.902, 7.832, 19.487], [2.938, 6.5, 23.492], [2.932, 9.224, 23.69], [9.933, 6.496, 23.495], [8.185, 6.456, 25.45], [0.991, 4.682, 18.091], [10.174, 6.149, 18.07], [6.432, 1.246, 23.486], [4.685, 8.893, 25.498], [6.434, 7.748, 25.077], [3.01, 5.284, 19.877], [9.742, 2.897, 20.087], [9.934, 7.752, 25.074], [4.676, 5.346, 21.831], [4.646, 7.893, 21.64], [6.432, 2.498, 25.07], [8.185, 5.086, 23.977], [4.684, 6.453, 25.454], [2.816, 0.078, 19.879], [10.481, 7.754, 19.36], [3.454, 0.302, 11.504], [2.801, 2.788, 19.722], [8.461, 5.082, 18.076], [4.049, 9.644, 14.714], [2.938, 4.281, 16.741], [8.2, 7.501, 15.022], [9.329, 3.122, 15.235], [4.672, 2.57, 21.45], [10.431, 9.924, 16.9], [7.989, 9.003, 18.971], [10.146, 7.218, 16.396], [10.301, 0.052, 19.715], [1.762, 10.246, 14.839], [6.404, 4.859, 16.782], [4.419, 7.46, 17.525], [6.382, 1.288, 17.685], [2.942, 1.033, 17.617], [1.358, 7.086, 14.578]]}, "structure_after_r2SCAN": {"cell_angstrom": [10.5, 10.5, 31.0], "elements": "O Si O Si O O O O O O Si O Si O O O O Si O Si O O O Si O O Si O O O O Si Si Si O O Si O Si O O O O O O O Si Si Si O Si O Si Si O Si O O O O Si O Si Si O O O O O O Si O O Hf O O O O O O O Hf O O Hf O O Hf Hf Hf Hf O O O O O Hf O O O O O Hf O Hf Hf Hf O Hf O Hf Hf O O O Hf O Hf Hf O O O O Hf O O O O O O Hf O O Hf O O Hf O O Hf Hf O O O Tl O O Tl Tl Tl Tl O Tl Tl O O O Tl Tl Tl Tl Tl", "tags": "100011000101101101011011100110011111000111001110001001111000010000000100112112122211122211122211212112212121122112112112212212222112221121122211111111111111111111", "positions_angstrom": [[1.145, 2.968, 10.635], [8.499, 0.38, 6.718], [6.005, 5.307, 8.311], [9.253, 5.872, 7.253], [7.087, 2.075, 12.31], [6.968, 3.756, 10.225], [2.183, 1.842, 8.499], [8.112, 10.235, 8.162], [0.698, 2.908, 6.579], [6.262, 8.976, 9.536], [9.8, 2.844, 7.426], [9.837, 5.938, 10.869], [0.976, 1.766, 9.583], [5.594, 0.103, 7.692], [2.972, 3.555, 12.373], [9.744, 0.858, 14.724], [1.512, 9.627, 8.168], [6.519, 8.461, 11.034], [10.091, 1.973, 8.762], [9.187, 7.224, 10.129], [4.375, 4.022, 10.068], [7.318, 10.379, 5.706], [6.656, 1.002, 10.02], [4.077, 4.47, 11.607], [6.817, 9.791, 11.985], [7.854, 5.862, 6.421], [1.434, 7.113, 6.404], [8.966, 0.513, 11.191], [2.93, 8.19, 10.098], [1.994, 0.681, 6.139], [9.397, 4.352, 7.792], [10.267, 10.033, 11.174], [0.57, 0.515, 13.882], [1.387, 3.194, 12.213], [9.592, 6.485, 13.497], [5.204, 7.73, 11.534], [5.011, 2.874, 6.503], [5.503, 6.865, 6.203], [4.252, 7.87, 6.211], [7.76, 7.435, 10.91], [0.22, 9.862, 12.715], [0.928, 0.376, 10.41], [9.069, 6.907, 8.517], [4.816, 9.271, 5.495], [10.01, 8.615, 10.418], [3.424, 5.941, 11.574], [6.965, 3.66, 11.85], [2.5, 8.381, 8.559], [2.096, 2.129, 6.895], [8.59, 2.023, 6.696], [3.573, 7.56, 11.485], [5.71, 4.23, 5.922], [5.738, 3.947, 9.187], [9.622, 5.362, 12.393], [8.244, 4.429, 12.453], [7.396, 0.734, 11.445], [0.379, 4.349, 12.716], [1.685, 7.072, 8.024], [0.053, 6.23, 6.285], [9.991, 10.393, 6.412], [1.025, 9.971, 6.638], [5.532, 4.28, 12.368], [6.66, 10.376, 8.874], [6.28, 5.552, 6.71], [3.852, 8.416, 7.678], [5.303, 1.534, 5.621], [3.381, 3.003, 6.469], [5.571, 2.79, 8.048], [1.128, 8.597, 5.809], [1.09, 1.862, 13.064], [5.718, 0.02, 6.069], [2.946, 6.941, 5.718], [3.966, 4.36, 18.096], [5.281, 2.05, 21.313], [5.371, 10.033, 23.655], [5.95, 3.507, 20.098], [7.106, 8.598, 21.128], [5.369, 4.786, 23.656], [3.201, 10.225, 17.809], [7.122, 4.46, 25.467], [7.121, 9.712, 25.468], [3.619, 5.9, 23.95], [1.806, 8.811, 19.717], [0.148, 0.831, 21.82], [8.969, 2.063, 21.253], [8.87, 10.034, 23.651], [0.128, 2.018, 25.414], [7.12, 11.149, 23.941], [0.131, 4.82, 20.194], [1.866, 2.267, 21.328], [7.142, 5.119, 19.977], [8.873, 2.06, 23.46], [3.622, 2.018, 25.414], [1.867, 4.787, 23.657], [2.935, 8.323, 12.706], [0.143, 3.334, 21.605], [3.622, 11.148, 23.942], [3.576, 0.845, 21.77], [0.118, 4.458, 25.474], [0.072, 8.691, 21.668], [8.957, 6.187, 20.043], [5.37, 7.31, 23.465], [1.87, 8.564, 25.046], [7.105, 6.082, 21.785], [1.87, 3.311, 25.042], [3.564, 4.843, 20.04], [8.871, 3.314, 25.042], [5.285, 6.074, 19.833], [0.153, 10.035, 20.162], [0.116, 9.711, 25.468], [0.12, 5.899, 23.949], [8.823, 7.645, 21.399], [5.009, 1.003, 19.621], [1.873, 2.064, 23.454], [7.132, 1.285, 21.764], [1.897, 7.491, 21.38], [3.616, 4.458, 25.47], [5.281, 7.576, 21.234], [3.55, 10.083, 19.977], [8.873, 4.783, 23.655], [7.113, 2.021, 25.412], [0.226, 6.109, 21.81], [0.126, 7.271, 25.418], [0.119, 11.15, 23.941], [4.865, 8.632, 19.457], [1.875, 7.314, 23.462], [1.869, 10.038, 23.66], [8.87, 7.31, 23.464], [7.122, 7.27, 25.42], [-0.038, 5.396, 18.113], [9.164, 6.867, 18.045], [5.368, 2.061, 23.456], [3.622, 9.708, 25.468], [5.371, 8.562, 25.046], [1.962, 6.126, 19.853], [8.687, 3.702, 20.087], [8.871, 8.566, 25.044], [3.612, 6.156, 21.801], [3.576, 8.71, 21.598], [5.368, 3.313, 25.04], [7.122, 5.9, 23.947], [3.62, 7.267, 25.424], [1.762, 0.878, 19.815], [9.428, 8.515, 19.304], [3.502, 0.12, 12.568], [1.778, 3.611, 19.718], [7.425, 5.856, 18.035], [4.158, 10.166, 15.778], [1.865, 4.84, 16.711], [7.877, 7.814, 14.512], [9.121, 3.074, 15.256], [3.643, 3.366, 21.423], [10.243, 10.074, 16.854], [7.004, 9.846, 18.83], [9.413, 7.87, 16.353], [9.178, 0.831, 19.705], [1.785, 10.43, 14.745], [5.338, 5.944, 16.816], [2.856, 7.814, 17.828], [5.585, 2.51, 17.801], [2.021, 1.795, 17.585], [1.263, 7.533, 14.443]]}, "run_times": ["melt and quench of 2 cells with the learned potential PET-MAD, 64 runs (162 atoms): 2,665 to 5,609 s each on 4 vCPUs (AMD EPYC, Intel Xeon).", "r²SCAN relaxation, 119 runs (162 atoms): 107 to 829 s each on 16 vCPUs (AMD EPYC, Intel Xeon).", "HSE06 single point, 4 runs (162 atoms): 426 to 900 s each on 16 vCPUs (AMD EPYC, Intel Xeon)."]}